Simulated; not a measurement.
{"formula": "CaAlGe", "space_group": "P6_3/mmc", "property": "Bader charges", "method": {"name": "r²SCAN, with Bader's analysis of the density", "program": "our DFT code", "known_error": "In our tests on over 100 crystals, our DFT code's and VASP's mean charges of an element differed by 0.01 e in the median, and by about 0.3 e at most, in perchlorates, where our DFT code's match a calculation with all the electrons."}, "notes": ["Sites are numbered by element in the order of the structure's list, and are given only where an element's atoms differ by 0.05 e or more.", "A Bader charge is not an oxidation state: in a salt it's usually smaller, and in an alloy it also counts how the atoms share the space.", "Our own script averages the atoms' charges, and gives any maximum of the density on a bond between two like atoms of a non-metal or metalloid to those atoms.", "Electrons between the atoms, as in an electride, count as an atom's unless the density has a maximum there."], "values": {"mean_charges_e": {"Ca": 1.35, "Al": 1.01, "Ge": -2.36}, "charges_of_unlike_sites_e": {"Ca1": 1.41, "Ca2": 1.29}, "mean_basin_volumes_Å3": {"Ca": 14.6, "Al": 14.6, "Ge": 38.2}}, "structure": {"cell": {"a": 4.237, "c": 17.334}, "sites": [["Ca", "2a", 0, 0, 0], ["Ca", "2b", 0, 0, 0.25], ["Al", "4f", "1/3", "2/3", 0.148], ["Ge", "4f", "1/3", "2/3", 0.6134]], "relaxed_in": "r²SCAN", "starting_structure": "a calculated one from the Alexandria database"}, "ground_state": {"method": "r²SCAN", "program": "our DFT code", "energy_above_hull_meV_per_atom": 17, "magnetic_order": "none"}, "run_times": {"this_property": ["Our DFT code, r²SCAN single point with Bader charges (12 atoms, 432 k-points): 23 s on 4 vCPUs (AMD EPYC)."]}}